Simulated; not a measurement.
{"formula": "K3NpSe4", "space_group": "P2/c", "property": "electric field gradients and quadrupole couplings", "method": {"name": "r²SCAN+rVV10", "program": "dft", "known_error": "In our tests on 74 crystals, none a known magnet or with a U, 83 quadrupole couplings lay typically 10% from the measured ones, but small ones can be far off, and in four salts with nearly degenerate d orbitals Fe's Mössbauer splittings were mostly 1.6 to 3 times too large."}, "notes": ["The gradients are for atoms at rest. Vzz is the tensor's principal value of largest size. A coupling is the size of eQVzz/h, for the isotope's tabulated quadrupole moment Q (Stone, IAEA, INDC(NDS)-0833, 2021). A site's number counts its element's sites in the structure's order.", "Spin–orbit coupling is left out, which can move the gradients at and beside Np. In our tests it moved some heavy elements' by next to nothing, and Bi's in Bi₂Se₃ by over half.", "The gradients are those of the magnetic state, whose order, uneven filling of the orbitals or slight distortion can give a site a gradient or an asymmetry that the structure's symmetry forbids. Where it makes a site's atoms differ, the largest is given. An NQR line leaves out the hyperfine field of that order, which would split it.", "The remaining notes are on the crystal's structure and ground state.", "A partly filled 5f shell has several states in r²SCAN, and a calculation can end in one that is up to 0.1 eV per atom above the lowest, with another gap and another ranking of the magnetic orders.", "The ground state's moments on neptunium are the spins alone, without the orbital moments that spin–orbit coupling brings. The real moments on neptunium, and their order, may be quite different, or they may vanish.", "r²SCAN puts the filled 5f levels of neptunium too high and the empty ones too low, so the real gap may be much wider than r²SCAN's.", "r²SCAN+rVV10 can choose the wrong magnetic order, or give one to a crystal that really has none."], "caution": "Some of these results are doubtful; see the notes after them.", "structure": {"cell": {"a": 7.999, "b": 9.023, "c": 7.398, "beta": 109.75}, "sites": [["K", "2e", 0, 0.1157, 0.25], ["K", "2e", 0, 0.6125, 0.25], ["K", "2f", 0.5, 0.3851, 0.25], ["Np", "2f", 0.5, 0.8783, 0.25], ["Se", "4g", 0.2769, 0.3302, 0.5392], ["Se", "4g", 0.3033, 0.103, 0.9993]], "relaxed_in": "r²SCAN+rVV10", "starting_structure": "a calculated one from the Alexandria database"}, "values": {"sites": {"K1": {"Vzz_1e21_V_per_m2": 2.47, "asymmetry": 0.88, "Vzz_axis": "at 82° to its shortest bond (to Se)", "isotope": "39K", "quadrupole_coupling_size_MHz": 3.6, "highest_NQR_line_MHz": 2.02}, "K2": {"Vzz_1e21_V_per_m2": -2.8, "asymmetry": 0.18, "Vzz_axis": "at 12° to its shortest bond (to Se)", "isotope": "39K", "quadrupole_coupling_size_MHz": 4.08, "highest_NQR_line_MHz": 2.05}, "K3": {"Vzz_1e21_V_per_m2": -1.12, "asymmetry": 0.87, "Vzz_axis": "along b", "isotope": "39K", "quadrupole_coupling_size_MHz": 1.64, "highest_NQR_line_MHz": 0.917}, "Np": {"Vzz_1e21_V_per_m2": null}, "Se1": {"Vzz_1e21_V_per_m2": 3.68, "asymmetry": 0.93}, "Se2": {"Vzz_1e21_V_per_m2": 7.84, "asymmetry": 0.82}}}, "ground_state": {"method": "r²SCAN+rVV10", "program": "dft", "energy_above_hull_meV_per_atom": 55, "magnetic_order": "antiferromagnetic"}, "notes_on_the_results": {"notes": ["In 10²¹ V/m², Vzz comes out as −2.05 (asymmetry 0.08) at Np. That isn't given as a value, since the f shell may be partly filled, and this calculation can't be relied on for which of its orbitals are filled.", "Where the asymmetry is near 1, Vzz's sign and axis say little."]}, "run_times": {"this_property": ["r²SCAN+rVV10 single point with electric field gradients (32 atoms, 45 k-points, spin-polarised): 2.5 min on 16 vCPUs (Intel Xeon)."]}}